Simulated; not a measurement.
{"material": "amorphous SiO₂/largely crystalline HfO₂ with an oxide layer of 50% Gd and 50% Ti", "family": "dipole layers between amorphous silica and largely crystalline hafnia", "design": {"dopant": "Gd", "codopant": "Ti", "share": 50}, "added_cations_1e14_per_cm2": {"Gd": 3.63, "Ti": 3.63}, "method": "Learned potentials made this structure. NEP89 quenched the two films, and PET-MAD relaxed them, and then, with every mass set to 25 u, melted the middle of the stack at 5000 K, held it at 3200 K for 4.5 ps, cooled it to 1400 K in 9 ps and then to 100 K, and relaxed it. r²SCAN in VASP at 420 eV (PAW, Γ point, dipole correction) then relaxed it for up to 12 steps, towards 0.12 eV/Å. Atoms tagged 0 stayed where the potentials put them, and those tagged 2 moved as one body. A threshold shift is the vacuum step of a blank, which is the same stack with a layer of HfO₂, less this stack's. The learned potential is poor for open 4f shells, so it melted Y in place of Gd, and only the DFT relaxation tells the two apart. There Gd is trivalent, with its 4f electrons held in the core, so their levels are left out of the gap. Our DFT code has no PAW file of Eu, Gd or Yb with 4f in the core, so VASP calculated these cells. The undoped ones are our DFT code's.", "check_against_measurements": "This method missed its check: for six elements, differences between mean shifts were 0.32 V off, where 0.25 was allowed and predicting no change gives 0.44. That supports a large change's direction, and not its size. The other quantities are unchecked. Measured with Gd alone, in other stacks: about −0.35 V from a cap of unknown dose, though +0.11 V without the gate's silicon overlayer (Caraveo-Frescas et al., Applied Physics Letters, 2012). Measured with Ti alone, in other stacks: about +0.25 V for 1 nm of its oxide (Maeng et al., Applied Physics Letters 96, 082905, 2010).", "limits": "There is no silicon channel, gate metal or fixed charge, and the layer was put at the interface by hand. The potentials have no explicit long-range electrostatics. PET-MAD's energies favour large dipoles more than r²SCAN's do, so it probably exaggerates differences between layers. The slab's free faces can set its gap. The melt's height is fixed by an assumed volume for each oxide, which the added thickness mostly repeats.", "note": "This is one small glass. Its step scatters from glass to glass by 0.6 to 1.2 V, depending on the layer, so only the mean of many is a prediction. A state's shares are of its weight inside VASP's PAW spheres, and another division would give other shares.", "zero_of_the_shifts": "The blank only adds HfO₂ to HfO₂, which should shift nothing, yet its vacuum step lies 0.26 ± 0.05 V from that of the stack with no layer, for an unknown cause. So the zero of these shifts is unsure by about that much, and those from the blank were mostly more negative than the measured ones.", "threshold_shift_of_all_cells_V": {"mean": -0.309, "standard_error": 0.072, "cells": 126, "mean_from_the_stack_with_no_layer": -0.04}, "r2SCAN": {"vacuum_step_hafnia_less_silica_eV": 0.531, "slab_gap_eV": 2.362, "highest_filled_state_shares": {"O": 0.94, "Si": 0.0, "Hf": 0.06, "Ti": 0.0, "Gd": 0.0}, "lowest_empty_state_shares": {"O": 0.11, "Si": 0.01, "Hf": 0.01, "Ti": 0.82, "Gd": 0.05}, "threshold_shift_V": -2.056, "largest_force_left_eV_per_angstrom": 0.103, "dopants": {"Gd": {"effective_coordination_number": 4.76, "oxygen_bond_angstrom": 2.241, "share_of_its_oxygens_on_Si": 0.58, "share_of_its_oxygens_on_Hf": 0.47}, "Ti": {"effective_coordination_number": 3.97, "oxygen_bond_angstrom": 1.845, "share_of_its_oxygens_on_Si": 0.39, "share_of_its_oxygens_on_Hf": 0.61}}, "Si_O_Si_bridges": 39, "oxygens_on_one_Si": 18, "O_O_bonds": 0}, "structure_from_the_learned_potentials": {"cell_angstrom": [10.5, 10.5, 29.0], "elements": "O Si Si O O O Si O O O O Si O Si Si O Si Si O O O Si Si O O O O O O O O O Si O O O Si Si O O O Si O O O O Si O Si O Si O O O O Si O O Si Si O O Si Si O O Si O Si O O O Hf O O Hf O O Hf O O O Hf Hf Hf O O Hf O O Hf O O Hf O O O Hf O O O O O O Hf Hf O O O O O O O O O O O Hf Hf O O O O O O Hf Hf O O Hf O O Hf Hf Hf O O O O Hf O Hf Hf Hf Ti O O O O O Gd Ti Gd Ti Gd O O O O Ti Gd O O O O O", "tags": "1101111001111010111110111011011110010100000000110000011001111100100100001221221122211221221112221111111221112112122212211121221222112222211112211111111111111111111111", "positions_angstrom": [[1.261, 2.29, 9.369], [0.139, 9.459, 8.873], [0.545, 3.571, 8.746], [7.605, 2.642, 12.101], [0.158, 4.566, 9.981], [9.694, 6.001, 12.15], [3.596, 2.772, 11.736], [4.433, 6.752, 5.159], [5.133, 9.379, 5.655], [0.081, 5.634, 16.218], [4.868, 5.474, 9.366], [10.187, 6.018, 10.598], [8.588, 3.326, 14.372], [8.955, 9.348, 6.795], [5.834, 7.043, 12.158], [5.259, 4.156, 5.215], [9.626, 0.079, 12.346], [9.479, 6.82, 15.882], [2.16, 5.85, 12.762], [6.797, 1.372, 9.803], [4.417, 10.276, 13.697], [8.358, 6.497, 8.049], [3.57, 3.104, 14.902], [5.09, 2.562, 11.223], [2.647, 1.46, 11.397], [4.256, 7.725, 7.596], [8.969, 6.438, 9.559], [0.982, 6.998, 10.886], [6.817, 6.023, 7.973], [6.646, 1.489, 14.377], [10.457, 9.274, 12.643], [9.038, 0.822, 13.681], [5.966, 0.049, 9.337], [9.848, 2.943, 7.772], [9.446, 10.3, 8.009], [7.127, 7.852, 11.448], [4.066, 5.213, 5.593], [1.281, 1.244, 10.578], [5.896, 3.523, 7.625], [5.955, 1.586, 5.7], [10.474, 4.151, 5.482], [6.244, 3.152, 6.079], [1.408, 8.662, 7.832], [2.59, 8.597, 5.592], [10.284, 9.016, 5.87], [8.441, 7.936, 7.369], [6.626, 2.645, 10.779], [8.255, 10.203, 11.559], [6.064, 0.06, 6.313], [7.864, 3.404, 5.893], [1.165, 8.214, 6.299], [2.559, 4.74, 5.145], [1.379, 4.453, 7.648], [7.085, 9.348, 9.334], [4.41, 7.115, 11.331], [1.242, 4.994, 6.097], [0.971, 6.608, 6.128], [2.714, 6.741, 9.372], [7.936, 2.074, 13.656], [8.021, 8.944, 10.58], [4.711, 10.115, 10.215], [6.944, 4.009, 9.917], [9.262, 3.897, 6.557], [3.867, 6.323, 8.386], [1.283, 10.261, 9.778], [5.434, 0.229, 7.813], [4.122, 8.143, 5.998], [9.607, 8.775, 9.96], [6.134, 4.733, 8.686], [9.126, 5.378, 7.199], [7.634, 10.082, 6.156], [3.843, 5.244, 7.192], [3.83, 9.198, 17.811], [5.558, 7.724, 22.038], [5.556, 10.447, 21.845], [0.907, 7.538, 13.093], [9.057, 7.724, 22.037], [7.309, 5.238, 23.799], [0.001, 4.259, 17.862], [7.172, 1.293, 20.119], [9.06, 10.447, 21.845], [0.307, 2.797, 23.849], [9.057, 3.945, 23.426], [8.941, 0.4, 19.479], [5.487, 0.249, 15.363], [3.806, 5.238, 23.8], [9.055, 2.473, 22.037], [2.32, 6.04, 16.186], [3.806, 8.046, 23.852], [7.307, 2.796, 23.855], [9.241, 7.688, 19.248], [7.748, 9.036, 19.62], [3.548, 1.338, 20.126], [9.059, 9.194, 23.428], [0.308, 8.046, 23.851], [0.308, 10.489, 23.802], [5.649, 3.383, 18.726], [1.78, 0.109, 19.77], [0.659, 2.607, 17.021], [8.992, 3.308, 18.867], [2.549, 7.53, 17.551], [7.343, 6.536, 20.108], [0.362, 6.839, 20.178], [0.306, 5.239, 23.8], [2.058, 3.944, 23.426], [7.597, 4.636, 19.16], [10.125, 7.731, 14.713], [6.934, 9.392, 15.528], [7.307, 10.487, 23.802], [4.343, 5.784, 16.55], [2.306, 7.437, 14.726], [9.059, 5.198, 21.842], [2.542, 8.688, 12.487], [2.058, 10.447, 21.845], [5.558, 5.198, 21.843], [5.558, 2.473, 22.039], [5.476, 7.817, 17.947], [5.558, 3.945, 23.426], [7.307, 6.609, 22.326], [2.612, 8.837, 19.555], [8.761, 0.489, 17.572], [1.76, 5.166, 18.248], [2.058, 2.472, 22.037], [9.149, 5.739, 18.467], [3.807, 2.797, 23.852], [3.807, 1.358, 22.328], [5.35, 1.304, 19.253], [7.308, 8.046, 23.853], [2.056, 5.198, 21.843], [2.058, 9.194, 23.427], [3.152, 1.614, 15.41], [0.213, 1.299, 20.16], [0.306, 6.608, 22.325], [5.558, 9.194, 23.428], [0.306, 1.358, 22.326], [2.057, 7.724, 22.035], [3.807, 10.488, 23.803], [2.345, 0.224, 17.789], [10.395, 9.382, 19.326], [2.25, 6.828, 19.467], [0.654, 0.087, 15.505], [7.306, 1.358, 22.328], [3.807, 6.609, 22.325], [5.89, 8.076, 19.851], [3.77, 8.662, 13.936], [4.282, 8.93, 15.815], [5.078, 0.629, 17.334], [6.304, 5.556, 12.463], [10.476, 1.212, 11.51], [9.163, 7.896, 17.096], [3.121, 8.819, 10.379], [2.834, 5.835, 11.192], [9.121, 9.898, 15.834], [5.291, 4.328, 17.129], [6.144, 7.342, 15.953], [2.99, 4.05, 10.939], [6.835, 5.183, 17.334], [3.665, 3.059, 13.301], [2.523, 4.217, 15.373], [1.607, 1.211, 16.382], [8.153, 5.105, 13.352], [5.368, 7.651, 13.65], [4.106, 6.753, 20.183], [8.069, 6.31, 15.223], [5.033, 3.328, 15.63], [4.991, 9.777, 19.421]]}, "structure_after_r2SCAN": {"cell_angstrom": [10.5, 10.5, 29.0], "elements": "O Si Si O O O Si O O O O Si O Si Si O Si Si O O O Si Si O O O O O O O O O Si O O O Si Si O O O Si O O O O Si O Si O Si O O O O Si O O Si Si O O Si Si O O Si O Si O O O Hf O O Hf O O Hf O O O Hf Hf Hf O O Hf O O Hf O O Hf O O O Hf O O O O O O Hf Hf O O O O O O O O O O O Hf Hf O O O O O O Hf Hf O O Hf O O Hf Hf Hf O O O O Hf O Hf Hf Hf Ti O O O O O Gd Ti Gd Ti Gd O O O O Ti Gd O O O O O", "tags": "1101111001111010111110111011011110010100000000110000011001111100100100001221221122211221221112221111111221112112122212211121221222112222211112211111111111111111111111", "positions_angstrom": [[1.263, 2.288, 9.348], [0.103, 9.458, 8.894], [0.545, 3.571, 8.746], [7.524, 2.65, 12.08], [0.133, 4.562, 9.976], [9.68, 6.043, 12.135], [3.535, 2.818, 11.716], [4.433, 6.752, 5.159], [5.133, 9.379, 5.655], [-0.079, 5.81, 16.224], [4.87, 5.479, 9.358], [10.166, 6.019, 10.589], [8.5, 3.41, 14.355], [8.955, 9.348, 6.795], [5.744, 7.11, 12.183], [5.259, 4.156, 5.215], [9.555, 0.158, 12.344], [9.342, 7.02, 15.886], [2.051, 5.906, 12.754], [6.762, 1.382, 9.797], [4.277, 10.446, 13.632], [8.358, 6.497, 8.049], [3.468, 3.284, 14.861], [5.021, 2.604, 11.177], [2.579, 1.502, 11.417], [4.256, 7.725, 7.596], [8.95, 6.435, 9.556], [0.946, 7.027, 10.828], [6.817, 6.023, 7.973], [6.54, 1.591, 14.381], [10.439, 9.384, 12.622], [8.93, 0.913, 13.651], [5.946, 0.052, 9.342], [9.848, 2.943, 7.772], [9.446, 10.3, 8.009], [7.066, 7.871, 11.458], [4.066, 5.213, 5.593], [1.223, 1.272, 10.586], [5.896, 3.523, 7.625], [5.955, 1.586, 5.7], [10.474, 4.151, 5.482], [6.244, 3.152, 6.079], [1.408, 8.662, 7.832], [2.59, 8.597, 5.592], [10.284, 9.016, 5.87], [8.441, 7.936, 7.369], [6.569, 2.658, 10.765], [8.2, 10.218, 11.559], [6.064, 0.06, 6.313], [7.864, 3.404, 5.893], [1.165, 8.214, 6.299], [2.559, 4.74, 5.145], [1.379, 4.453, 7.648], [7.057, 9.347, 9.329], [4.357, 7.123, 11.295], [1.242, 4.994, 6.097], [0.971, 6.608, 6.128], [2.679, 6.718, 9.333], [7.825, 2.164, 13.643], [7.978, 8.951, 10.594], [4.688, 10.133, 10.218], [6.934, 4.012, 9.912], [9.262, 3.897, 6.557], [3.867, 6.323, 8.386], [1.222, 10.284, 9.793], [5.434, 0.229, 7.813], [4.122, 8.143, 5.998], [9.559, 8.777, 9.965], [6.134, 4.733, 8.686], [9.126, 5.378, 7.199], [7.634, 10.082, 6.156], [3.843, 5.244, 7.192], [3.594, 9.397, 17.78], [5.359, 8.018, 21.968], [5.358, 10.742, 21.775], [0.81, 7.61, 13.069], [8.859, 8.018, 21.967], [7.111, 5.532, 23.729], [-0.189, 4.486, 17.892], [6.986, 1.544, 20.086], [8.861, 10.741, 21.775], [0.108, 3.091, 23.779], [8.859, 4.239, 23.356], [8.752, 0.664, 19.476], [5.28, 0.442, 15.362], [3.608, 5.532, 23.73], [8.857, 2.767, 21.967], [2.145, 6.191, 16.207], [3.608, 8.34, 23.782], [7.108, 3.09, 23.785], [9.044, 7.963, 19.222], [7.531, 9.3, 19.552], [3.357, 1.604, 20.074], [8.86, 9.488, 23.358], [0.109, 8.34, 23.781], [0.11, 10.783, 23.732], [5.484, 3.585, 18.718], [1.603, 0.39, 19.724], [0.499, 2.882, 16.996], [8.791, 3.576, 18.875], [2.374, 7.719, 17.509], [7.135, 6.813, 20.052], [0.151, 7.113, 20.127], [0.108, 5.533, 23.73], [1.859, 4.238, 23.356], [7.417, 4.917, 19.155], [9.949, 7.757, 14.58], [6.708, 9.582, 15.57], [7.109, 10.781, 23.732], [4.144, 5.951, 16.567], [2.134, 7.555, 14.696], [8.86, 5.492, 21.772], [2.461, 8.726, 12.418], [1.86, 10.741, 21.775], [5.359, 5.492, 21.774], [5.359, 2.767, 21.969], [5.242, 8.073, 17.919], [5.359, 4.239, 23.356], [7.108, 6.903, 22.256], [2.328, 9.083, 19.465], [8.533, 0.813, 17.573], [1.571, 5.393, 18.247], [1.859, 2.766, 21.967], [8.947, 6.004, 18.431], [3.609, 3.091, 23.782], [3.608, 1.652, 22.258], [5.167, 1.502, 19.238], [7.109, 8.34, 23.784], [1.858, 5.492, 21.773], [1.859, 9.488, 23.357], [3.052, 1.793, 15.378], [0.035, 1.566, 20.103], [0.108, 6.902, 22.255], [5.36, 9.488, 23.358], [0.107, 1.652, 22.257], [1.858, 8.018, 21.965], [3.609, 10.782, 23.733], [2.191, 0.497, 17.75], [10.167, 9.649, 19.277], [2.041, 7.075, 19.449], [0.484, 0.329, 15.493], [7.108, 1.652, 22.258], [3.608, 6.903, 22.256], [5.687, 8.349, 19.812], [3.626, 8.837, 13.904], [4.053, 9.165, 15.779], [4.934, 0.86, 17.316], [6.228, 5.643, 12.568], [10.384, 1.286, 11.466], [9.104, 8.158, 17.053], [3.064, 8.828, 10.313], [2.765, 5.866, 11.187], [8.899, 10.18, 15.873], [5.124, 4.496, 17.127], [5.943, 7.502, 15.958], [2.914, 4.081, 10.899], [6.628, 5.433, 17.344], [3.601, 3.189, 13.261], [2.41, 4.396, 15.318], [1.452, 1.474, 16.345], [8.123, 5.289, 13.472], [5.229, 7.812, 13.612], [3.897, 7.064, 20.134], [7.904, 6.482, 15.328], [4.933, 3.524, 15.577], [4.722, 10.003, 19.396]]}, "run_times": ["melt and quench of 2 cells with the learned potential PET-MAD, 64 runs (166 atoms): 3,699 to 5,642 s each on 4 vCPUs (AMD EPYC).", "r²SCAN relaxation in VASP, 128 runs (166 atoms): 1,316 to 18,866 s each on 16 vCPUs (AMD EPYC, Intel Xeon).", "HSE06 single point in VASP, 4 runs (166 atoms): 1,279 to 2,992 s each on 16 vCPUs (AMD EPYC, Intel Xeon)."]}